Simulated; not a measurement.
{"material": "amorphous SiO₂/largely crystalline HfO₂ with an oxide layer of 50% Ho and 50% Tl", "family": "dipole layers between amorphous silica and largely crystalline hafnia", "design": {"dopant": "Ho", "codopant": "Tl", "share": 50}, "added_cations_1e14_per_cm2": {"Ho": 3.63, "Tl": 3.63}, "method": "Learned potentials made this structure. NEP89 quenched the two films, and PET-MAD relaxed them, and then, with every mass set to 25 u, melted the middle of the stack at 5000 K, held it at 3200 K for 4.5 ps, cooled it to 1400 K in 9 ps and then to 100 K, and relaxed it. r²SCAN in our DFT code at 500 eV (PAW, Γ point, dipole correction) then relaxed it for up to 12 steps, towards 0.12 eV/Å. Atoms tagged 0 stayed where the potentials put them, and those tagged 2 moved as one body. The undoped stacks' and crystalline oxides' values were calculated beforehand in our DFT code, with the same PAW files. A threshold shift is the vacuum step of a blank, which is the same stack with a layer of HfO₂, less this stack's. The learned potential is poor for open 4f shells, so it melted Y in place of Ho, and only the DFT relaxation tells the two apart. There Ho is trivalent, with its 4f electrons held in the core, so their levels are left out of the gap.", "check_against_measurements": "This method missed its check: for six elements, differences between mean shifts were 0.32 V off, where 0.25 was allowed and predicting no change gives 0.44. That supports a large change's direction, and not its size. The other quantities are unchecked. No measured shift was compared for Ho. No measured shift was compared for Tl.", "limits": "There is no silicon channel, gate metal or fixed charge, and the layer was put at the interface by hand. The potentials have no explicit long-range electrostatics. PET-MAD's energies favour large dipoles more than r²SCAN's do, so it probably exaggerates differences between layers. The slab's free faces can set its gap. The melt's height is fixed by an assumed volume for each oxide, which the added thickness mostly repeats.", "note": "This is one small glass. Its step scatters from glass to glass by 0.6 to 1.2 V, depending on the layer, so only the mean of many is a prediction. A state's shares are as our DFT code divides it among the atoms, and another division would give other shares.", "caution": "Some of these results are doubtful; see the notes after them.", "zero_of_the_shifts": "The blank only adds HfO₂ to HfO₂, which should shift nothing, yet its vacuum step lies 0.26 ± 0.05 V from that of the stack with no layer, for an unknown cause. So the zero of these shifts is unsure by about that much, and those from the blank were mostly more negative than the measured ones.", "threshold_shift_of_all_cells_V": {"mean": -0.807, "standard_error": 0.076, "cells": 126, "mean_from_the_stack_with_no_layer": -0.536}, "r2SCAN": {"vacuum_step_hafnia_less_silica_eV": -0.105, "slab_gap_eV": 3.261, "highest_filled_state_shares": {"Si": 0.0, "O": 0.62, "Hf": 0.05, "Tl": 0.33, "Ho": 0.0}, "lowest_empty_state_shares": {"Si": 0.01, "O": 0.31, "Hf": 0.02, "Tl": 0.61, "Ho": 0.06}, "threshold_shift_V": -1.435, "largest_force_left_eV_per_angstrom": 0.106, "dopants": {"Ho": {"effective_coordination_number": 5.33, "oxygen_bond_angstrom": 2.257, "share_of_its_oxygens_on_Si": 0.39, "share_of_its_oxygens_on_Hf": 0.61}, "Tl": {"effective_coordination_number": 3.16, "oxygen_bond_angstrom": 2.608, "share_of_its_oxygens_on_Si": 0.5, "share_of_its_oxygens_on_Hf": 0.67}}, "Si_O_Si_bridges": 44, "oxygens_on_one_Si": 8, "O_O_bonds": 0}, "structure_from_the_learned_potentials": {"cell_angstrom": [10.5, 10.5, 30.0], "elements": "Si O Si O O O O Si Si Si O Si Si O O O O O Si O O O Si Si O O Si O O Si Si O Si O O O O O Si O O Si O O O O O Si Si O O O O Si Si O O O O O O Si Si O O O O Si O Si O O O Hf Hf O Hf Hf O Hf Hf O O O O O O O O O Hf Hf Hf O O O O O O O Hf Hf Hf Hf O O O O Hf O O O Hf O O Hf O O O O O Hf O O O O O Hf O O O O Hf O Hf Hf Hf Hf O O O O O Hf Tl Ho Tl Tl O O Tl Ho Ho O O O O O Ho O", "tags": "1111100100001101100111010101011000010011100001010010110000011100101110112221112112112111112221111212111212121111121222121121221211121111121112211111111111111111", "positions_angstrom": [[6.302, 6.882, 9.887], [10.251, 9.478, 12.884], [1.726, 4.432, 10.859], [3.443, 1.628, 12.293], [7.166, 0.448, 10.009], [4.228, 0.771, 6.312], [3.615, 0.023, 8.667], [10.134, 6.339, 10.429], [8.544, 1.323, 6.428], [1.654, 8.799, 6.933], [7.317, 7.693, 6.41], [6.32, 3.353, 6.465], [7.66, 4.665, 11.348], [7.303, 3.437, 10.328], [10.498, 6.438, 8.854], [6.67, 5.978, 11.188], [9.652, 7.767, 11.001], [3.289, 8.769, 6.764], [4.272, 9.977, 7.282], [6.562, 8.431, 10.149], [1.142, 1.103, 13.092], [0.936, 9.879, 15.15], [1.027, 1.058, 6.144], [5.969, 3.095, 9.483], [3.034, 5.487, 8.329], [5.05, 2.106, 10.358], [7.544, 6.204, 7.052], [0.96, 5.806, 11.206], [8.376, 9.32, 8.293], [4.985, 1.394, 11.81], [9.154, 5.154, 15.711], [3.107, 3.1, 7.439], [0.102, 6.146, 7.274], [7.594, 2.522, 5.88], [7.888, 10.376, 6.013], [7.754, 5.928, 16.146], [9.104, 5.886, 6.745], [1.35, 9.315, 8.474], [1.908, 1.626, 11.782], [9.637, 10.341, 10.36], [9.076, 5.187, 10.781], [2.081, 4.222, 7.974], [1.308, 1.248, 7.749], [0.946, 4.78, 6.966], [2.177, 1.953, 5.366], [1.361, 3.17, 11.806], [8.712, 1.345, 8.073], [6.643, 9.766, 11.004], [7.343, 9.203, 7.013], [6.665, 4.953, 6.472], [5.823, 1.987, 13.022], [1.139, 9.95, 5.886], [5.275, 10.291, 11.645], [4.012, 5.462, 9.595], [8.544, 0.18, 9.197], [5.803, 9.532, 7.404], [6.145, 2.661, 7.943], [0.892, 7.412, 6.624], [7.179, 6.339, 8.631], [7.536, 4.204, 12.871], [1.39, 3.815, 9.386], [9.375, 9.246, 11.573], [2.012, 0.276, 8.861], [4.918, 3.121, 5.628], [3.287, 4.866, 10.92], [10.025, 1.533, 5.784], [1.777, 0.845, 10.372], [0.139, 0.131, 13.976], [5.233, 4.5, 9.289], [3.613, 2.255, 6.138], [4.683, 6.91, 9.733], [7.831, 9.472, 12.078], [2.069, 9.636, 22.786], [9.075, 7.965, 23.916], [0.336, 5.528, 22.307], [3.797, 1.022, 17.665], [9.079, 2.653, 21.709], [9.238, 2.57, 17.811], [9.084, 4.539, 22.813], [5.539, 2.496, 17.656], [5.602, 7.894, 20.152], [7.326, 6.72, 24.044], [3.862, 6.289, 20.345], [7.302, 1.059, 21.485], [5.573, 1.573, 23.49], [2.012, 4.33, 18.907], [9.023, 4.413, 18.644], [5.718, 6.977, 18.336], [2.083, 1.84, 15.812], [5.521, 1.794, 19.67], [3.816, 0.237, 23.323], [7.317, 0.237, 23.334], [5.572, 7.973, 23.909], [2.125, 1.727, 19.715], [3.842, 3.611, 21.261], [0.301, 1.239, 17.809], [3.813, 3.568, 17.148], [3.827, 9.159, 24.626], [9.109, 1.838, 19.768], [9.076, 1.569, 23.506], [0.367, 0.268, 19.6], [2.096, 2.596, 17.784], [3.839, 0.224, 19.583], [3.836, 5.532, 22.306], [3.816, 8.857, 20.506], [2.074, 1.573, 23.488], [7.309, 6.278, 20.341], [2.064, 7.066, 22.109], [7.404, 5.757, 18.326], [3.843, 1.045, 21.492], [0.497, 3.638, 17.032], [7.322, 8.912, 20.599], [2.085, 2.647, 21.677], [5.586, 4.545, 22.803], [6.024, 4.29, 18.334], [0.314, 0.235, 23.333], [5.566, 7.065, 22.103], [3.825, 6.718, 24.046], [9.036, 7.078, 18.48], [0.321, 9.155, 24.634], [3.411, 8.425, 16.4], [7.333, 0.332, 19.568], [7.315, 9.158, 24.634], [7.434, 1.496, 17.756], [2.085, 4.543, 22.804], [0.326, 6.714, 24.053], [7.327, 3.607, 21.288], [7.34, 5.529, 22.306], [0.329, 3.603, 21.291], [4.047, 0.203, 14.954], [5.629, 9.787, 19.006], [5.574, 9.638, 22.774], [2.682, 10.229, 16.209], [9.075, 9.822, 19.056], [0.39, 5.46, 18.396], [9.086, 7.958, 20.244], [5.577, 2.636, 21.681], [2.071, 7.968, 23.914], [2.068, 9.746, 18.897], [0.294, 6.258, 20.351], [0.349, 1.058, 21.505], [9.078, 7.062, 22.108], [9.069, 9.632, 22.788], [2.068, 7.832, 20.103], [1.915, 6.748, 14.779], [3.844, 5.512, 18.324], [6.003, 5.836, 14.224], [5.62, 8.94, 15.972], [9.814, 4.91, 14.267], [0.374, 8.882, 20.571], [9.189, 8.627, 16.517], [0.794, 3.266, 14.651], [7.615, 2.5, 14.275], [8.655, 3.546, 16.03], [9.472, 1.189, 14.379], [1.949, 6.861, 18.355], [2.653, 4.091, 14.293], [5.95, 2.633, 15.669], [3.984, 2.395, 14.676], [10.322, 6.023, 16.493]]}, "structure_after_r2SCAN": {"cell_angstrom": [10.5, 10.5, 30.0], "elements": "Si O Si O O O O Si Si Si O Si Si O O O O O Si O O O Si Si O O Si O O Si Si O Si O O O O O Si O O Si O O O O O Si Si O O O O Si Si O O O O O O Si Si O O O O Si O Si O O O Hf Hf O Hf Hf O Hf Hf O O O O O O O O O Hf Hf Hf O O O O O O O Hf Hf Hf Hf O O O O Hf O O O Hf O O Hf O O O O O Hf O O O O O Hf O O O O Hf O Hf Hf Hf Hf O O O O O Hf Tl Ho Tl Tl O O Tl Ho Ho O O O O O Ho O", "tags": "1111100100001101100111010101011000010011100001010010110000011100101110112221112112112111112221111212111212121111121222121121221211121111121112211111111111111111", "positions_angstrom": [[6.322, 6.848, 9.92], [10.307, 9.453, 12.87], [1.718, 4.415, 10.855], [3.471, 1.679, 12.24], [7.165, 0.425, 10.001], [4.228, 0.771, 6.312], [3.615, 0.023, 8.667], [10.143, 6.339, 10.426], [8.544, 1.323, 6.428], [1.654, 8.799, 6.933], [7.317, 7.693, 6.41], [6.32, 3.353, 6.465], [7.723, 4.628, 11.33], [7.312, 3.409, 10.315], [10.498, 6.438, 8.854], [6.705, 5.921, 11.196], [9.648, 7.758, 11.001], [3.289, 8.769, 6.764], [4.272, 9.977, 7.282], [6.594, 8.394, 10.191], [1.199, 1.068, 13.054], [1.059, 9.894, 15.134], [1.027, 1.058, 6.144], [5.971, 3.09, 9.482], [3.034, 5.487, 8.329], [5.043, 2.07, 10.297], [7.544, 6.204, 7.052], [0.977, 5.808, 11.19], [8.376, 9.32, 8.293], [5.002, 1.387, 11.768], [9.387, 5.316, 15.386], [3.107, 3.1, 7.439], [0.102, 6.146, 7.274], [7.594, 2.522, 5.88], [7.888, 10.376, 6.013], [7.964, 6.027, 15.861], [9.104, 5.886, 6.745], [1.35, 9.315, 8.474], [1.935, 1.624, 11.759], [9.646, 10.34, 10.352], [9.103, 5.157, 10.688], [2.081, 4.222, 7.974], [1.308, 1.248, 7.749], [0.946, 4.78, 6.966], [2.177, 1.953, 5.366], [1.314, 3.141, 11.769], [8.712, 1.345, 8.073], [6.658, 9.749, 11.016], [7.343, 9.203, 7.013], [6.665, 4.953, 6.472], [5.897, 2.01, 12.912], [1.139, 9.95, 5.886], [5.276, 10.274, 11.632], [4.015, 5.45, 9.6], [8.544, 0.18, 9.197], [5.803, 9.532, 7.404], [6.145, 2.661, 7.943], [0.892, 7.412, 6.624], [7.179, 6.339, 8.631], [7.734, 4.15, 12.845], [1.388, 3.809, 9.374], [9.398, 9.248, 11.576], [2.012, 0.276, 8.861], [4.918, 3.121, 5.628], [3.284, 4.826, 10.907], [10.025, 1.533, 5.784], [1.782, 0.838, 10.36], [0.226, 0.105, 13.964], [5.238, 4.496, 9.282], [3.613, 2.255, 6.138], [4.698, 6.887, 9.772], [7.86, 9.496, 12.086], [2.29, 9.841, 22.492], [9.296, 8.17, 23.622], [0.557, 5.733, 22.013], [4.042, 1.299, 17.424], [9.301, 2.861, 21.433], [9.422, 2.772, 17.54], [9.306, 4.744, 22.519], [5.716, 2.727, 17.434], [5.806, 8.116, 19.853], [7.547, 6.925, 23.75], [4.069, 6.503, 20.017], [7.531, 1.268, 21.201], [5.795, 1.778, 23.196], [2.25, 4.569, 18.606], [9.201, 4.616, 18.328], [5.938, 7.206, 18.047], [2.204, 1.952, 15.625], [5.75, 2.013, 19.415], [4.037, 0.442, 23.029], [7.539, 0.442, 23.04], [5.794, 8.178, 23.615], [2.332, 1.936, 19.451], [4.062, 3.822, 20.984], [0.482, 1.475, 17.548], [3.989, 3.8, 16.805], [4.049, 9.364, 24.332], [9.314, 2.043, 19.484], [9.297, 1.774, 23.212], [0.581, 0.488, 19.306], [2.302, 2.818, 17.536], [4.071, 0.455, 19.314], [4.057, 5.737, 22.012], [3.993, 9.08, 20.2], [2.296, 1.778, 23.194], [7.526, 6.484, 20.054], [2.286, 7.271, 21.815], [7.597, 5.967, 18.063], [4.063, 1.263, 21.21], [0.69, 3.852, 16.78], [7.546, 9.117, 20.312], [2.306, 2.86, 21.405], [5.807, 4.75, 22.509], [6.172, 4.542, 18.052], [0.536, 0.44, 23.039], [5.787, 7.27, 21.809], [4.047, 6.923, 23.752], [9.24, 7.284, 18.197], [0.542, 9.36, 24.34], [3.677, 8.541, 16.206], [7.555, 0.533, 19.296], [7.536, 9.363, 24.34], [7.62, 1.726, 17.46], [2.306, 4.748, 22.51], [0.547, 6.919, 23.759], [7.55, 3.818, 21.004], [7.562, 5.734, 22.012], [0.55, 3.816, 20.999], [4.144, 0.359, 14.808], [5.841, 10.013, 18.766], [5.796, 9.843, 22.48], [2.833, 10.268, 16.158], [9.296, 10.033, 18.778], [0.601, 5.671, 18.089], [9.318, 8.178, 19.954], [5.801, 2.853, 21.415], [2.293, 8.173, 23.62], [2.31, 10.006, 18.46], [0.511, 6.469, 20.052], [0.552, 1.266, 21.216], [9.3, 7.267, 21.814], [9.29, 9.837, 22.494], [2.293, 8.001, 19.808], [1.87, 6.576, 14.098], [4.036, 5.791, 17.957], [6.022, 5.645, 14.342], [5.639, 9.049, 15.146], [10.139, 5.14, 13.969], [0.635, 9.103, 20.239], [9.216, 8.708, 16.187], [0.828, 3.255, 14.491], [7.702, 2.434, 14.16], [8.951, 3.67, 15.629], [9.56, 1.166, 14.344], [2.136, 7.08, 18.047], [2.649, 4.129, 14.042], [6.092, 2.866, 15.449], [4.061, 2.545, 14.583], [10.498, 6.222, 16.206]]}, "notes_on_the_results": {"known_limit": "Where our DFT code holds a lanthanide's 4f shell in the core, it uses pslibrary's PAW files with an added f projector. That projector was set by agreement with VASP, so a repeat in VASP isn't wholly independent. "}, "run_times": ["melt and quench of 2 cells with the learned potential PET-MAD, 64 runs (160 atoms): 2,707 to 10,926 s each on 4 vCPUs (AMD EPYC, Intel Xeon).", "r²SCAN relaxation in our DFT code, 126 runs (160 atoms): 123 to 1,698 s each on 16 vCPUs (AMD EPYC, Intel Xeon).", "HSE06 single point in our DFT code, 4 runs (160 atoms): 469 to 783 s each on 16 vCPUs (AMD EPYC, Intel Xeon)."]}